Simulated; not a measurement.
{"formula": "AgTeS", "space_group": "P1", "property": "piezoelectric response", "method": {"name": "r²SCAN+rVV10, from the Berry phases and stresses of strained cells, the Born charges and the vibrations at Γ, at 0 K, with the response to a field in r²SCAN", "program": "dft", "known_error": "In our tests of r²SCAN on three crystals like wurtzite, d₃₃ was 2 to 20% from the measured one, and a soft crystal's coefficients, or those whose electrons' and atoms' parts largely cancel, can be much further off."}, "notes": ["The coefficients are the independent ones of one domain, in Voigt's notation, with x along a and y in the plane of a and b. e is for a held strain, and d for a free crystal. Both change sign in the inverted crystal.", "The values leave out spin–orbit coupling.", "The remaining notes are on the crystal's structure and ground state.", "r²SCAN+rVV10 puts Cu's and Ag's filled d levels too high, so such a compound's gap is typically 0.6 to 1.1 eV too narrow, and can close."], "caution": "Some of these results are doubtful; see the notes after them.", "structure": {"cell": {"a": 4.841, "b": 5.374, "c": 6.514, "alpha": 83.49, "beta": 72.12, "gamma": 63.93}, "sites": [["Ag", "1a", 0, 0, 0], ["Ag", "1a", 0.344, 0.3621, 0.2244], ["Te", "1a", 0.0507, 0.4879, 0.8605], ["Te", "1a", 0.7117, 0.6742, 0.5048], ["S", "1a", 0.4895, 0.8399, 0.1662], ["S", "1a", 0.6002, 0.2688, 0.559]], "relaxed_in": "r²SCAN+rVV10", "starting_structure": "a calculated one from the Alexandria database"}, "values": {"largest_longitudinal_e_C_per_m2": null, "largest_longitudinal_d_pC_per_N": null, "largest_shear_d_pC_per_N": null, "size_of_hydrostatic_d_pC_per_N": null, "largest_longitudinal_g_mV_m_per_N": null, "largest_thickness_coupling_k2_percent": null, "largest_shear_thickness_coupling_k2_percent": null, "largest_clamped_film_e31f_C_per_m2": null, "largest_harvesting_figure_GPa": null, "e_C_per_m2": null, "d_pC_per_N": null}, "ground_state": {"method": "r²SCAN+rVV10", "program": "dft", "energy_above_hull_meV_per_atom": 98, "magnetic_order": "none"}, "notes_on_the_results": {"notes": ["No reliable coefficients were found. With the atoms free, the lowest eigenvalue of the elastic constants, which counts a shear's constant twice, is −1.8 GPa, so in this method the structure is mechanically unstable. The lowest eigenvalue belongs to a strain in the proportions ε₁ = ε₆ = 1, ε₂ = −0.8, ε₃ = −0.5, ε₄ = −1.4, ε₅ = 0.1, with x along a and y in the plane of a and b. What the strained cells gave in r²SCAN+rVV10 follows. Those numbers are for a cell that is held in this shape, and don't count as results. Elastic constants, with the atoms free and no field: C₁₁ = 53.1, C₁₂ = 44.8, C₁₃ = 35.8, C₂₂ = 60.3, C₂₃ = 31.4, C₃₃ = 51.3, C₄₄ = 9.3, C₅₅ = 20.4 and C₆₆ = 12.1 GPa, among others. Piezoelectric stress coefficients, with x along a and y in the plane of a and b: e₁₁ = −0.38, e₁₂ = −0.91, e₁₃ = −0.64, e₁₄ = −0.10, e₁₅ = 0.18, e₁₆ = −0.24, e₂₁ = 0.25, e₂₂ = −0.08, e₂₃ = 0.14, e₂₄ = −0.17, e₂₅ = −0.10, e₂₆ = −0.03, e₃₁ = −0.09, e₃₂ = −0.59, e₃₃ = −1.52, e₃₄ = −0.06, e₃₅ = −0.95 and e₃₆ = 0.12 C/m².", "A run warned that its k-mesh is coarse for the Berry phase, since the states at two neighbouring points overlap by only 0.74. So e and the figures that follow from it may be off, by an amount that we haven't tested.", "The remaining notes are on the crystal's structure and ground state.", "Started from a learned potential's guess instead, DFT relaxes the crystal into another form, with space group P1 and 23.85 Å³ per atom, which is 41 meV per atom lower, and which the energy above the hull doesn't count."]}, "run_times": {"this_property": ["r²SCAN+rVV10 finite-difference Γ-point phonons with their ground state (6 atoms, 280 k-points): 6.4 min on 16 vCPUs (Intel Xeon).", "r²SCAN DFPT permittivity and Born charges with their ground state (6 atoms, 280 k-points, 432-point k-mesh for the density and further k-points of its own for the field's response): 3.0 min on 16 vCPUs (Intel Xeon).", "r²SCAN+rVV10 single point with Berry-phase polarisation, 13 runs (6 atoms, 630 k-points): 18 to 54 s each on 16 vCPUs, summing to 7.4 min.", "Together these used 4.5 vCPU-hours."]}}